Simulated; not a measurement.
{"formula": "BaAu2Al", "space_group": "P6_3/mmc", "property": "Bader charges", "method": {"name": "r²SCAN, with Bader's analysis of the density", "program": "our DFT code", "known_error": "In our tests on over 100 crystals, our DFT code's and VASP's mean charges of an element differed by 0.01 e in the median, and by about 0.3 e at most, in perchlorates, where our DFT code's match a calculation with all the electrons."}, "notes": ["A Bader charge is not an oxidation state: in a salt it's usually smaller, and in an alloy it also counts how the atoms share the space.", "Our own script averages the atoms' charges, and gives any maximum of the density on a bond between two like atoms of a non-metal or metalloid to those atoms.", "Electrons between the atoms, as in an electride, count as an atom's unless the density has a maximum there.", "The values leave out spin–orbit coupling."], "caution": "The crystal's structure or ground state is in some doubt; see the notes after the results.", "values": {"mean_charges_e": {"Ba": 1.32, "Au": -1.43, "Al": 1.53}, "mean_basin_volumes_Å3": {"Ba": 29.0, "Au": 30.9, "Al": 12.3}}, "structure": {"cell": {"a": 4.525, "c": 11.619}, "sites": [["Ba", "2c", "1/3", "2/3", 0.25], ["Au", "4f", "1/3", "2/3", 0.549], ["Al", "2a", 0, 0, 0]], "relaxed_in": "r²SCAN", "starting_structure": "a calculated one from the Alexandria database"}, "ground_state": {"method": "r²SCAN", "program": "our DFT code", "energy_above_hull_meV_per_atom": 62, "magnetic_order": "none"}, "notes_on_the_results": {"notes": ["The remaining notes are on the crystal's structure and ground state.", "Another structure of this formula, one built by analogy with a form of BaAu₂Cd, in space group Pnma, lies 59 meV per atom below the crystal."]}, "run_times": {"this_property": ["Our DFT code, r²SCAN single point with Bader charges (8 atoms, 605 k-points): 36 s on 4 vCPUs (Intel Xeon)."]}}